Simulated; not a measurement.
{"formula": "Ca2PtGe", "space_group": "P2_1/m", "property": "Bader charges", "method": {"name": "r²SCAN, with Bader's analysis of the density", "program": "our DFT code", "known_error": "In our tests on over 100 crystals, our DFT code's and VASP's mean charges of an element differed by 0.01 e in the median, and by about 0.3 e at most, in perchlorates, where our DFT code's match a calculation with all the electrons."}, "notes": ["A Bader charge is not an oxidation state: in a salt it's usually smaller, and in an alloy it also counts how the atoms share the space.", "Our own script averages the atoms' charges, and gives any maximum of the density on a bond between two like atoms of a non-metal or metalloid to those atoms.", "Electrons between the atoms, as in an electride, count as an atom's unless the density has a maximum there.", "The values leave out spin–orbit coupling."], "values": {"mean_charges_e": {"Ca": 1.38, "Pt": -1.72, "Ge": -1.04}, "mean_basin_volumes_Å3": {"Ca": 15.3, "Pt": 36.2, "Ge": 32.4}}, "structure": {"cell": {"a": 5.44, "b": 4.502, "c": 8.289, "beta": 102.33}, "sites": [["Ca", "2e", 0.2067, 0.25, 0.4283], ["Ca", "2e", 0.7254, 0.25, 0.9258], ["Pt", "2e", 0.1761, 0.25, 0.7746], ["Ge", "2e", 0.6647, 0.25, 0.2736]], "relaxed_in": "r²SCAN", "starting_structure": "a calculated one from the Alexandria database"}, "ground_state": {"method": "r²SCAN", "program": "our DFT code", "energy_above_hull_meV_per_atom": 58, "magnetic_order": "none"}, "run_times": {"this_property": ["Our DFT code, r²SCAN single point with Bader charges (8 atoms, 432 k-points): 11 s on 16 vCPUs (AMD EPYC)."]}}